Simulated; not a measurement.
{"formula": "TiSi", "space_group": "Pnma", "property": "a calculation that gave no result", "of": {"calculation": "a search for hops in a learned potential", "settings": {"ion": "Si", "by": "vacancy"}}, "method": {"name": "a search for hops in a learned potential, for the crystal as relaxed in r²SCAN", "program": "UPET 0.3.1, and the DFT code"}, "structure": {"cell": {"a": 6.513, "b": 3.628, "c": 4.99}, "sites": [["Ti", "4c", 0.1759, 0.25, 0.1282], ["Si", "4c", 0.044, 0.25, 0.6449]], "relaxed_in": "r²SCAN", "starting_structure": "a calculated one from the Materials Project"}, "ground_state": {"method": "r²SCAN", "program": "dft", "energy_above_hull_meV_per_atom": 0, "magnetic_order": "none"}, "notes_on_the_results": {"notes": ["No barrier is given for Si by vacancies in all three directions, since the lowest path that was found between Si's own sites needs a hop of 3.42 Å, while Ti's lie 2.56 Å from them, so that a cycle of jumps through those, which isn't tried, may be lower. So DFT had no sound path to calculate. The search ran in the learned potential PET-MAD, in a supercell of 64 atoms that repeats every 10.0 Å, with the crystal's lattice held. The vacancy and its saddles were then relaxed again in a cell of 256 atoms (16.4 Å), whose energies are given. Energies are counted from the vacancy's lowest form. The lowest hops are one of 2.39 Å, with its saddle at 0.86 eV; one of 3.42 Å in the ac plane, at 2.80 eV. Of 6 candidate hops, 2 were followed to a saddle. As the potential relaxes them, without DFT, the hops that it followed to a saddle cross the crystal in all three directions at 2.80 eV, which fails a check and may be far off. That figure doesn't count as a value. Every barrier, place, length and energy here, but the perfect crystal's, comes from structures that the learned potential relaxed and DFT didn't. In the supercell the potential has 0.86 eV for the saddle that limits its own easiest path, and on the same structures, with no atom moved, a second potential, PET-OMat, has 0.81 eV."]}, "run_times": {"this_calculation": ["The learned potential PET-MAD, relaxations and nudged elastic bands for a vacancy's hops (63 atoms, at least 2 paths, minima and saddles relaxed again with 255 atoms): 98 s on 16 vCPUs (AMD EPYC)."]}}